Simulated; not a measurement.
{"formula": "EuYSi2O7", "space_group": "C2", "property": "relaxed structure and formation energy", "method": {"name": "r²SCAN", "program": "dft", "known_error": "On oxides and halides in our tests, it missed measured formation enthalpies by 0.07 eV per atom and volumes by 1% on average. Its competing phases and elements may have used any of our builds. Put on one zero, their energies agreed within 0.13 meV per atom in nine of ten, but about one magnetic run in fifty ended in another state."}, "notes": ["A learned potential took the relaxation's first steps, and DFT finished it. No distortion of lower symmetry was looked for, except any that an order of spins or orbitals brings, so the crystal may be unstable against one.", "The hull is built from a list of measured and predicted phases of these elements, in the same method. Most of those were relaxed by a learned potential and then loosely by DFT, which in a few left the potential's cell as it was.", "In our tests the cohesive energies of 22 transition metals missed by 0.4 eV per atom on average, and a compound carries its elements' errors in proportion.", "A label such as O1 counts that element's sites, in the structure's order.", "Our list of phases has no other structure of this formula, so none was compared.", "r²SCAN puts Eu's filled 4f levels too high, which narrows the gap of a compound of divalent Eu or closes it, and its volume can be 5% too small. It also binds trivalent Eu too weakly, by about 0.6 eV for each Eu atom beyond its usual error, in our test against measurement.", "Beside the open 4f shell of trivalent Ce, Eu or Yb, the gap in r²SCAN usually opens at the 4f levels, and was 4 to 8 times too narrow in our tests on five oxides.", "r²SCAN can choose the wrong magnetic order, or give one to a crystal that really has none."], "caution": "Some of these results are doubtful; see the notes after them.", "values": {"formation_energy_eV_per_atom": -3.327, "energy_above_hull_meV_per_atom": 10, "cohesive_energy_eV_per_atom": 6.56, "band_gap_eV": 0.62, "gap_is_direct": false, "least_direct_gap_eV": 0.74, "density_g_per_cm3": 4.64, "volume_Å3_per_atom": 13.32, "magnetic_order": "ferromagnetic", "kind_of_order_is_decided_in_this_method": false, "net_moment_μB_per_formula_unit": 6.0, "dimensions_of_bonding": 3, "is_polar": true, "nearest_neighbours_Å": {"Si–O": 1.62, "Y–O": 2.25, "Eu–O": 2.29}, "neighbours": {"Eu": "6 O (2 at 2.29, 2 at 2.30 and 2 at 2.41 Å)", "Y": "6 O (2 at 2.25, 2 at 2.26 and 2 at 2.29 Å)", "Si": "4 O (1 at 1.62, 2 at 1.63 and 1 at 1.64 Å) [SiO₄ tetrahedron]", "O1": "2 Si at 1.64 Å (171° apart)", "O2, O3 and O4": "1 Si at 1.62 to 1.63 Å, 1 Y at 2.25 to 2.29 Å and 1 Eu at 2.29 to 2.41 Å"}, "shortest_distances_of_other_pairs_Å": {"Si–Si": 3.27, "Y–Si": 3.51, "Eu–Y": 3.53, "Eu–Si": 3.53}, "lowest_mixture_of_other_formulas": [{"formula": "Y2Si2O7", "space_group": "C2/m", "share_of_atoms": 0.5, "formation_energy_eV_per_atom": -3.505, "structure_is_from": "the Materials Project"}, {"formula": "Eu5Si3O13", "space_group": "P6_3/m", "share_of_atoms": 0.382, "formation_energy_eV_per_atom": -3.287, "structure_is_from": "the Materials Project"}, {"formula": "SiO2", "space_group": "P3_221", "share_of_atoms": 0.109, "formation_energy_eV_per_atom": -3.021, "structure_is_from": "the Materials Project"}, {"formula": "O2", "space_group": "C2/m", "share_of_atoms": 0.009, "formation_energy_eV_per_atom": -0.028, "structure_is_from": "the Materials Project"}], "energy_above_that_mixture_meV_per_atom": 10}, "structure": {"cell": {"a": 6.958, "b": 9.121, "c": 4.717, "beta": 101.81}, "sites": [["Eu", "2a", 0, 0, 0], ["Y", "2a", 0, 0.6129, 0], ["Si", "4c", 0.2153, 0.3034, 0.4125], ["O", "2b", 0, 0.2898, 0.5], ["O", "4c", 0.1229, 0.8044, 0.286], ["O", "4c", 0.226, 0.4528, 0.2265], ["O", "4c", 0.242, 0.1588, 0.2204]], "relaxed_in": "r²SCAN", "before_relaxation": {"source": "a calculated one from the Alexandria database", "space_group": "C2", "cell": {"a": 7.027, "b": 9.206, "c": 4.796, "beta": 101.71}, "sites": [["Eu", "2a", 0, 0, 0], ["Y", "2a", 0, 0.6126, 0], ["Si", "4c", 0.2143, 0.3024, 0.412], ["O", "2b", 0, 0.2844, 0.5], ["O", "4c", 0.1243, 0.8043, 0.288], ["O", "4c", 0.2212, 0.4517, 0.2266], ["O", "4c", 0.2447, 0.1581, 0.2225]]}}, "notes_on_the_results": {"notes": ["The lowest orders that were compared lie within 1 meV per magnetic atom of each other, so in this method the crystal would order only below about 10 K, if at all, unless other pairs of spins couple more strongly.", "Through its 6 O, Eu shares edges with 3 Y, and corners with 6 Si. Through its 6 O, Y shares edges with 3 Eu, and corners with 6 Si. Through its 4 O, Si shares corners with 3 Eu, 3 Y and 1 Si (Si–O–Si 171°).", "The formation energy is relative to distorted bcc Eu (antiferromagnetic in r²SCAN), hcp Y (ferromagnetic in r²SCAN, unlike the real metal; the moments lower that metal by about 40 meV per Y atom), diamond Si and O₂ molecules.", "Its Eu has a moment of about 6 μB, which marks it as trivalent, or nearly so. The real trivalent ion has no moment in its ground state, since its orbital moment, which is left out here, cancels its spin. r²SCAN also puts its one empty majority-spin 4f level at or just above the Fermi level, which closes any real gap or makes it far too narrow.", "The magnetic order is undecided, since the lowest states are too close to rank with confidence.", "The gap depends on the order: in r²SCAN and on the same k-points, another state, with opposed spins and no net moment, has a gap that is 0.05 eV wider.", "The band gap is indirect, from a point near k = (0.18, 0, −0.07) to a point near k = (0.33, 0, 0.35). Both edges of the gap belong to the majority spin. The least direct gap within one spin lies at a point near k = (0.05, 0, 0.33). Here k is in the reciprocal axes of the conventional cell."]}, "run_times": {"relaxation_and_ground_state": ["The learned potential PET-OMat, first guess at the structure, which DFT may not use (11 atoms): 10 s on 4 vCPUs (Intel Xeon).", "r²SCAN single point, 6 runs (11 atoms, spin-polarised): from 21 s (150 k-points, light settings) to 26 s (160 k-points, light settings) on 4 vCPUs (Intel Xeon), summing to 2.2 min.", "r²SCAN single point, 7 runs (spin-polarised): from 15 s (22 atoms, 72 k-points, light settings) to 44 s (22 atoms, 144 k-points) on 16 vCPUs (Intel Xeon), summing to 2.8 min.", "r²SCAN relaxation (11 atoms, 144 k-points, spin-polarised, 6 steps): 13 s on 16 vCPUs (Intel Xeon).", "r²SCAN single point with band energies, 2 runs (11 atoms, 288 k-points, spin-polarised): 15 s (bands at 62 k-points) and 28 s (bands at 268 k-points) on 16 vCPUs (Intel Xeon).", "Together these used 69 vCPU-minutes."]}}